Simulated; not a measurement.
{"formula": "Li7AuN2", "space_group": "Cmmm", "property": "relaxed structure and formation energy", "method": {"name": "r²SCAN", "program": "dft", "known_error": "On compounds other than oxides and halides in our tests, it missed measured formation enthalpies by 0.06 eV per atom and volumes by 1.6% on average. Its competing phases and elements may have used any of our builds. Put on one zero, their energies agreed within 0.13 meV per atom in nine of ten, but about one magnetic run in fifty ended in another state."}, "notes": ["A learned potential took the relaxation's first steps, and DFT finished it. No distortion of lower symmetry was looked for, except any that an order of spins or orbitals brings, so the crystal may be unstable against one.", "The values with spin–orbit coupling rest on a further run, with no atom moved. All the others leave it out.", "The hull is built from a list of measured and predicted phases of these elements, in the same method. Most of those were relaxed by a learned potential and then loosely by DFT, which in a few left the potential's cell as it was.", "In our tests the cohesive energies of 22 transition metals missed by 0.4 eV per atom on average, and a compound carries its elements' errors in proportion.", "A label such as Li1 counts that element's sites, in the structure's order.", "The formation energy is relative to bcc Li, fcc Au and N₂ molecules.", "Our list of phases has no other structure of this formula, so none was compared.", "Its two gaps alone don't show whether spin–orbit coupling has inverted the bands."], "caution": "Some of these results are doubtful; see the notes after them.", "structure": {"cell": {"a": 6.382, "b": 10.412, "c": 3.836}, "sites": [["Li", "2a", 0, 0, 0], ["Li", "4j", 0, 0.1914, 0.5], ["Li", "8p", 0.1908, 0.3449, 0], ["Au", "2c", 0.5, 0, 0.5], ["N", "4i", 0, 0.188, 0]], "relaxed_in": "r²SCAN", "before_relaxation": {"source": "a calculated one from the Alexandria database", "space_group": "Cmmm", "cell": {"a": 6.457, "b": 10.482, "c": 3.875}, "sites": [["Li", "2a", 0, 0, 0], ["Li", "4j", 0, 0.192, 0.5], ["Li", "8p", 0.1905, 0.346, 0], ["Au", "2c", 0.5, 0, 0.5], ["N", "4i", 0, 0.1883, 0]]}}, "values": {"formation_energy_eV_per_atom": -0.448, "energy_above_hull_meV_per_atom": 15, "cohesive_energy_eV_per_atom": 2.85, "band_gap_eV": 0.26, "gap_is_direct": true, "least_direct_gap_eV": 0.26, "density_g_per_cm3": 3.56, "volume_Å3_per_atom": 12.74, "magnetic_order": "none", "formation_energy_with_spin_orbit_eV_per_atom": -0.439, "band_gap_with_spin_orbit_eV": 0.17, "least_direct_gap_with_spin_orbit_eV": 0.17, "dimensions_of_bonding": 3, "is_polar": false, "nearest_neighbours_Å": {"Li–N": 1.92, "Li–Au": 2.79}, "neighbours": {"Li1": "2 N at 1.96 Å (180° apart)", "Li2": "2 N at 1.92 Å (178° apart), 10 Li (2 at 2.77 and 8 at 2.78 Å) and 1 Au at 3.21 Å", "Li3": "2 N at 2.00 and 2.04 Å, 7 Li (1 at 2.11 and 6 at 2.44 to 2.78 Å) and 2 Au at 2.79 Å", "Au": "10 Li (8 at 2.79 and 2 at 3.21 Å)", "N": "7 Li at 1.92 to 2.04 Å [NLi₇ pentagonal bipyramid]"}, "shortest_distances_of_other_pairs_Å": {"Au–Au": 3.84}, "lowest_mixture_of_other_formulas": [{"formula": "Li3N", "space_group": "P6/mmm", "share_of_atoms": 0.8, "formation_energy_eV_per_atom": -0.446, "structure_is_from": "the Materials Project"}, {"formula": "LiAu", "space_group": "Pm-3m", "share_of_atoms": 0.2, "formation_energy_eV_per_atom": -0.531, "structure_is_from": "the Materials Project"}], "energy_above_that_mixture_meV_per_atom": 15}, "notes_on_the_results": {"notes": ["With a gap as narrow as this crystal's, r²SCAN can put the wrong valley lowest, as it does in Ge.", "No moments survive from a start with parallel spins.", "The band gap is direct, at the zone-boundary point k = (0, 0, 0.5). Here k is in the reciprocal axes of the conventional cell.", "In r²SCAN, a gap as narrow as this crystal's is often half the real one, or less."]}, "run_times": {"relaxation_and_ground_state": ["The learned potential PET-MAD, first guess at the structure, which DFT may not use (10 atoms): 12 s on 4 vCPUs (AMD EPYC).", "r²SCAN single point, 6 runs (10 atoms): from 8 s (96 k-points, light settings) to 17 s (288 k-points) on 4 vCPUs (Intel Xeon), summing to 67 s.", "r²SCAN relaxation (10 atoms, 144 k-points, 5 steps): 16 s on 4 vCPUs (Intel Xeon).", "r²SCAN single point with band energies (10 atoms, 168 k-points, bands at 172 k-points): 7 s on 16 vCPUs (Intel Xeon).", "r²SCAN single point with band energies (10 atoms, 168 k-points, bands at 14 k-points): 10 s on 4 vCPUs (Intel Xeon).", "r²SCAN+SOC single point with band energies, 2 runs (10 atoms, 96 k-points): 7 s (with a search for the band edges over many further k-points) and 9 s (bands at 10 k-points) on 16 vCPUs (Intel Xeon).", "Together these used 13 vCPU-minutes."]}}